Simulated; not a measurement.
{"formula": "MnAu2", "space_group": "I4/mmm", "property": "electric field gradients and quadrupole couplings", "method": {"name": "r²SCAN", "program": "dft", "known_error": "These runs use the DFT code's usual PAW data, as the ground state did."}, "notes": ["The gradients are for atoms at rest. Vzz is the tensor's principal value of largest size. A coupling is the size of eQVzz/h, for the isotope's tabulated quadrupole moment Q (Stone, IAEA, INDC(NDS)-0833, 2021).", "Spin–orbit coupling is left out, which can move the gradients at and beside Au. In our tests it moved some heavy elements' by next to nothing, and Bi's in Bi₂Se₃ by over half.", "The gradients are those of the magnetic state, whose order, uneven filling of the orbitals or slight distortion can give a site a gradient or an asymmetry that the structure's symmetry forbids. Where it makes a site's atoms differ, the largest is given. An NQR line leaves out the hyperfine field of that order, which would split it.", "The remaining notes are on the crystal's structure and ground state.", "r²SCAN can give a metal moments that are too large, or that the real one lacks, and can choose the wrong order.", "r²SCAN's large moments on Mn made several metals' volumes over 5% too large in our tests."], "caution": "Some of these results are doubtful; see the notes after them.", "structure": {"cell": {"a": 3.387, "c": 8.754}, "sites": [["Mn", "2a", 0, 0, 0], ["Au", "4e", 0, 0, 0.3396]], "relaxed_in": "r²SCAN", "starting_structure": "a calculated one from the Materials Project"}, "values": {"sites": {"Mn": {"Vzz_1e21_V_per_m2": 0.36, "asymmetry": 0.0, "isotope": "55Mn", "quadrupole_coupling_size_MHz": 2.89, "highest_NQR_line_MHz": 0.867}, "Au": {"Vzz_1e21_V_per_m2": -13.7, "asymmetry": 0.0, "Vzz_axis": "along c (along its bonds to Au and Mn)", "isotope": "197Au", "quadrupole_coupling_size_MHz": 181, "highest_NQR_line_MHz": 90.4}}}, "ground_state": {"method": "r²SCAN", "program": "dft", "energy_above_hull_meV_per_atom": 0, "magnetic_order": "ferromagnetic", "kind_of_order_is_decided_in_this_method": false}, "notes_on_the_results": {"notes": ["By Löwdin's projections in the DFT code, Au's d orbitals hold 9.73 electrons, and dxy + dx²−y² − (dxz + dyz)/2 − dz² is +0.01, with z along the axis of Vzz. These counts move charge from anions to cations, so they compare only between sites with like neighbours, and to about 0.03 electron. A positive imbalance makes Vzz more positive, but uneven p orbitals, which aren't counted, often outweigh it.", "The gradient at Au is less sure than the known error says. Those of linear gold(I) were 11 to 38% too small, and those of square-planar gold(III) up to 1.9 mm/s off, most of all where the measured one is near zero.", "At Mn, a coarser mesh of k-points may change the gradient by up to a quarter, or by 0.04 × 10²¹ V/m² where it is small.", "The remaining notes are on the crystal's structure and ground state.", "The magnetic order is undecided, since the lowest states are too close to rank with confidence."]}, "run_times": {"this_property": ["r²SCAN single point with electric field gradients (3 atoms, 21,952 k-points, spin-polarised): 89 s on 16 vCPUs (Intel Xeon).", "r²SCAN single point with electric field gradients on a coarser k-mesh as a check (3 atoms, 7,776 k-points, spin-polarised): 68 s on 4 vCPUs (Intel Xeon).", "r²SCAN single point (3 atoms, 4,608 k-points, spin-polarised): 39 s on 4 vCPUs (AMD EPYC).", "Together these used 31 vCPU-minutes."]}}